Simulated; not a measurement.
{"formula": "CaLaMo2O8", "space_group": "I-4", "property": "band gap", "method": {"name": "HSE06, without phonons or spin–orbit coupling", "program": "dft", "known_error": "In our one test on a magnet of a 4d or 5d metal HSE06's gap was about 2 eV wider than the measured one, and in 44 magnetic insulators of 3d metals it missed by 0.7 eV on average."}, "notes": ["Those differ slightly, which adds to the error of any difference between the runs, and can by itself fail a check.", "Whether the gap is direct is judged in the zone of the magnetic cell, which is twice as large as the crystal's primitive cell and folds its bands.", "An atomic sphere holds only a third to three quarters of a 4d or 5d ion's spin.", "The remaining notes are on the crystal's structure and ground state.", "The gap in r²SCAN+U may be too narrow, but a U on Mo or W can also open a gap in a crystal that is really a metal.", "r²SCAN+U can choose the wrong magnetic order, or give one to a crystal that really has none.", "A U can give moments to a compound with one d electron that really has none, as it does the metal SrVO₃, and VO₂, whose ions really pair."], "caution": "Some of these results are doubtful; see the notes after them.", "structure": {"cell": {"a": 5.324, "c": 11.545}, "sites": [["Ca", "2a", 0, 0, 0], ["La", "2c", 0, 0.5, 0.25], ["Mo", "2b", 0, 0, 0.5], ["Mo", "2d", 0, 0.5, 0.75], ["O", "8g", 0.159, 0.2338, 0.4182], ["O", "8g", 0.1558, 0.7547, 0.8316]], "relaxed_in": "r²SCAN+U (U = 2.7 eV on Mo)", "starting_structure": "a calculated one from the Alexandria database"}, "values": {"band_gap_eV": 1.37, "gap_type": "indirect", "least_direct_gap_eV": 1.4, "sizes_of_the_largest_moments_within_atomic_spheres_μB": {"Mo": 0.45}}, "ground_state": {"method": "r²SCAN+U", "program": "dft", "energy_above_hull_meV_per_atom": 30, "band_gap_eV": 1.02, "magnetic_order": "antiferromagnetic"}, "notes_on_the_results": {"notes": ["HSE06 can hold up moments and open a false gap in a compound of a 4d or 5d metal that is really a metal, as many ruthenates and molybdates are."]}, "run_times": {"this_property": ["HSE06 single point with band energies (24 atoms, 24 k-points, bands at 5 k-points, spin-polarised): 1.9 min on 16 vCPUs (AMD EPYC).", "PBEsol+U single point, 2 runs (24 atoms, 12 k-points, spin-polarised): 11 to 15 s each on 4 vCPUs (AMD EPYC).", "PBEsol+U search for the lowest filling of the orbitals (24 atoms, 12 k-points, spin-polarised, light settings): 1.8 min on 4 vCPUs (AMD EPYC).", "HSE06 single point with band energies (24 atoms, 24 k-points, bands at 5 k-points, spin-polarised): 9.2 min on 16 vCPUs (AMD EPYC).", "Together these used 3.1 vCPU-hours."]}}